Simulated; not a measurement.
{"film": "amorphous In–Ga–Zn oxide (In:Ga:Zn = 4:2:3)", "defect": "an oxygen vacancy", "method": "Plane-wave PAW DFT in VASP 6.6.1, with the potentials In_d, Ga_d_GW, Zn, O and H, at 450 eV, in a periodic amorphous cell of about 72 metal atoms, made self-consistent at the one k-point (¼, ¼, ¼). Each run begins with a rough one in PBEsol, which in a charged cell gives a BRMIX warning, as it starts from neutral atoms. Every run is a single point at a structure that r²SCAN relaxed in our DFT code, in a cell that a learned potential had quenched. A defect's structure is a minimum from a search about one site. It needn't be the lowest there, nor its charge the stable one. The cell has one defect for about 100 O, and a uniform background cancels any charge. Its O are matched to the perfect film's by the least movement, which also names any vacant site, and a distance from the defect is from the nearest of that site and its H. r²SCAN and LAK are meta-GGAs, and HSE06 is a screened hybrid. A shift is a core electron's binding energy, as XPS sees it, less its element's mean in the perfect cell. An initial-state shift has no hole, and is that of the depth of r²SCAN's 1s level, for the metals too. A shift with the hole comes from the cost in total energy of taking an electron from one atom's O 1s, In 3d, Ga 2p or Zn 2p shell and out of the cell, while the valence electrons relax, without spin, and the atoms and the other core electrons are held. That cost less the 1s level's depth is set against its mean over eight O, or two atoms of that metal, drawn at random from the perfect cell, and the difference is added to the initial-state shift. A defect's cell is aligned with the perfect one on the levels of the half of the atoms that lie furthest from the defect. The atoms described are any hydroxyl's O, the nearest metal to any H on metal and, where electrons are trapped, the nearby metal or pair of metals whose spheres gain most s electrons in r²SCAN. Beside an H, those must also match the metals that hold the electrons in our DFT code. If that leaves no O or no metal, the most changed one is added, which is that within 4 Å whose 1s level the defect moves most, up or down. In, Ga and Zn count as bonded to O within 2.65, 2.35 and 2.5 Å, and to H within 2.45, 2.2 and 2.25, and H to O within 1.3.", "film's_making": "The film is modelled by 6 cubic, periodic and stoichiometric cells of 168 atoms, with no surface and no hydrogen of their own. A learned potential cooled each from a melt, at 10 K/ps from 1,900 to 700 K, at no pressure. 2 more of this film's cells were dropped for beginning to crystallise. r²SCAN relaxed the cells to zero pressure, though a cube keeps a shear stress of about 1 GPa, and aged them: it put a vacancy (neutral, and +2) or a proton at each O, or a hydride beside each metal atom, relaxed, undid that and relaxed again, and kept any form that was over 0.04 eV lower with no O–O or metal–metal bond. A wider search can still find lower ones. A sputtered or ALD film isn't made so, and its structure may differ.", "known_errors": "An initial-state shift can have the wrong sign beside a defect: in our first 450 or so defects, r²SCAN's hole added 0.4 to 1.0 eV at a hydroxyl, and took 0.3 to 1.0 eV from a metal with trapped electrons, 0.2 ± 0.1 from a hydride's metal and 0.1 ± 0.2 from an O beside a vacancy. Beside a charged defect that was alone, with no free carriers, the shifts would be roughly 0.2 eV higher for each positive charge and lower for each negative one, which can be 100% of them, and that isn't added. The few drawn atoms leave the zero of the shifts with a hole unsure by about 0.04 eV, or 8% of a shift of 0.5 eV. In five defects' cells, a cutoff of 600 eV or four k-points moved r²SCAN's shifts by at most 0.01 eV, or 2% of their mean size. Between gases, such shifts were within about 5% of those of PySCF with all electrons, though each metal had only two or three gases. No larger cell was tried, and no second code has repeated a film.", "lab_check": "Against hydroxyls' measured O 1s shifts in eight crystalline hydroxides and oxyhydroxides, r²SCAN's were 14% (0.16 eV) off on average, mostly too small, which passes our bar of 25%. LAK's and HSE06's were 12% off. In amorphous InGaZnO₄, ZnGa₂O₄ and ZnAl₂O₄, seven separations of O 1s from a metal's line, less the same in that metal's own oxide, were 92% (0.23 eV) off in r²SCAN, which misses that bar, though the sources themselves scatter by 0.1 to 0.3 eV. The shifts of metal–metal bonds in GaSe and InSe had the right sign and were 33% too small, but are too few for a test. No shift at a vacancy or a hydride was checked.", "series": "XPS shifts: oxygen vacancies in amorphous In–Ga–Zn oxide (In:Ga:Zn = 4:2:3)", "cell": {"name": "cell 6, site 86", "atoms_with_no_defect": "In32 Ga16 Zn24 O96", "side_Å": 13.03, "film's_density_g/cm³": 6.04}, "charge": "+2", "metals_about_the_vacant_site_in_the_perfect_film": "In2GaZn", "atoms_within_4_Å_of_the_defect_or_described_below,_by_their_numbers_in_this_cell,_xyz_in_Å": "the vacant site: 0.00 0.00 0.00; In 18: 1.78 -0.48 0.88; O 158: 0.45 -2.12 0.64; O 126: 1.15 1.98 0.03; Zn 58: -0.91 1.04 1.86; Ga 47: -0.28 2.03 -1.09; O 76: -1.72 1.72 0.13; O 144: -0.71 0.87 -2.43; O 75: 0.59 -0.01 2.61; In 26: -0.99 -2.40 -0.80; O 139: -2.76 -1.21 -0.71; O 109: 0.11 -1.94 -2.45; O 147: 2.88 -1.11 -0.89; O 156: -2.22 -0.19 2.54; In 17: -3.08 0.77 -1.17; Zn 49: 1.98 -2.01 -2.32; O 85: -0.46 2.96 2.21; O 146: 3.27 0.85 1.73; In 1: -3.26 -1.64 1.51; In 24: -0.21 -0.56 -3.94", "about_this_form": ["This form is a minimum in r²SCAN, but not in HSE06. Relaxing it in HSE06 in our DFT code led to another structure, with a move of 1.2 Å and a formation energy about 0.5 eV lower. All values here, HSE06's included, are at r²SCAN's structure.", "A wider search in r²SCAN has since found a lower form at this site and charge."], "atoms": [{"line": "O 1s of atom 76", "is": "the most changed O within 4 Å", "neighbours_(and_how_many_O_each_metal_has)": "Ga at 1.91 Å (4 O), Zn at 2.03 Å (4 O), In at 2.11 Å (4 O), In at 2.22 Å (5 O)", "from_the_defect_Å": 2.43, "in_the_perfect_film": "Ga at 1.92 Å (4 O), In at 2.03 Å (4 O), In at 2.11 Å (5 O), Zn at 2.38 Å (5 O)", "moved_from_there_Å": 0.38, "initial-state_shift_in_r²SCAN_eV": 0.78, "of_which_the_change_from_the_perfect_film_eV": 0.59, "shift_with_the_hole_eV": {"r²SCAN": 0.76, "LAK": 0.77, "HSE06": 0.8}}, {"line": "Ga 2p of atom 47", "is": "the most changed metal within 4 Å", "neighbours": "O at 1.82, 1.83, 1.91 and 1.99 Å; nearest metal Zn at 2.89 Å", "from_the_defect_Å": 2.32, "in_the_perfect_film": "O at 1.83, 1.83, 1.87 and 1.92 Å; nearest metal Zn at 2.92 Å", "moved_from_there_Å": 0.52, "initial-state_shift_in_r²SCAN_eV": 0.58, "of_which_the_change_from_the_perfect_film_eV": 0.59, "shift_with_the_hole_eV": {"r²SCAN": 0.47, "LAK": 0.5, "HSE06": 0.5}}], "other_atoms_within_4_Å": {"columns": "the atom (and its neighbours), its distance from the defect in Å, its initial-state shift in r²SCAN, and the change in that from the perfect film, in eV", "rows": ["In 18 (5 O, was 6 O) 2.04 0.30 0.53", "O 158 (In3, was In4) 2.26 -0.24 0.23", "O 126 (InGa, was InGaZn) 2.29 0.24 0.49", "Zn 58 (4 O, was 5 O) 2.32 0.45 0.44", "O 144 (InGaZn) 2.67 -0.04 0.05", "O 75 (In2Zn2) 2.68 0.34 0.33", "In 26 (5 O, was 6 O) 2.72 -0.04 0.04", "O 139 (In3Zn) 3.10 0.50 -0.01", "O 109 (In2Zn) 3.13 -0.21 0.11", "O 147 (In2GaZn) 3.21 0.49 0.24", "O 156 (In2Zn2, was In2Zn) 3.38 0.15 0.34", "In 17 (4 O) 3.39 0.47 0.15", "Zn 49 (4 O) 3.65 0.15 0.02", "O 85 (In3Zn) 3.72 0.44 0.02", "O 146 (InGaZn, was In2Ga) 3.79 0.09 -0.09", "In 1 (5 O) 3.95 0.16 0.04", "In 24 (5 O) 3.99 -0.07 0.14"]}, "initial-state_shifts_in_r²SCAN_of_the_cell's_95_O": {"mean_change_from_the_perfect_film_of_the_11_within_4_Å_eV": 0.21, "greatest_eV": {"here": 0.78, "at_the_same_sites_in_the_perfect_film": 0.78}, "number_over_+0.8_eV": {"here": 0, "at_the_same_sites_in_the_perfect_film": 0}}, "rough_addition_to_the_shifts_beside_the_defect_if_it_were_alone,_with_no_background_or_free_carriers,_as_a_point_charge_in_the_film's_calculated_static_permittivity_eV": 0.39, "mean_seconds_for_one_hole_on_16_vCPUs,_with_the_last_two_starting_from_r²SCAN's_orbitals": {"the start in PBEsol": 239, "r²SCAN": 390, "LAK": 556, "HSE06": 2666}, "run_times": ["r²SCAN ground state, with core levels and field gradients, in VASP, 2 runs (167 to 168 atoms): 461 to 496 s each on 16 vCPUs (AMD EPYC).", "single points with a core hole in r²SCAN, then LAK, then HSE06, in VASP, 2 runs (167 atoms): 3,829 to 3,877 s each on 16 vCPUs (AMD EPYC).", "LAK ground state, with core levels and field gradients, in VASP (167 atoms): 731 s on 16 vCPUs (AMD EPYC).", "HSE06 ground state, with core levels and field gradients, in VASP (167 atoms): 2,852 s on 16 vCPUs (Intel Xeon)."]}